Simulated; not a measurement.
{"formula": "NbC", "space_group": "Fm-3m", "property": "the elastic constants, and the bulk, shear and Young's moduli", "method": {"name": "small strains, starting from the crystal as relaxed in r²SCAN", "program": "VASP 6.6.1", "run_in": "r²SCAN", "as_run": ["VASP strained the relaxed crystal, in r²SCAN."], "in_general": "The cell is strained slightly along each independent direction, its atoms are relaxed, and the elastic constants are read from the stresses, in the ground state's own method and magnetic order. The moduli are Hill's means for a dense polycrystal at 0 K. They say how a perfect crystal gives at first, and nothing of when it yields or breaks. Our DFT code, VASP or ABINIT gives the forces and stresses, and our own scripts fit the constants to them. Outside our DFT code they also relax the atoms, and they correct VASP's stress for its cutoff."}, "notes": ["VASP strained the relaxed crystal, in r²SCAN."], "values": {"bulk_modulus_in_GPa": 312, "shear_modulus_in_GPa": 215, "Young's_modulus_in_GPa": 524}, "structure": {"cell": {"a": 4.482}, "sites": [["Nb", "4a", 0, 0, 0], ["C", "4b", 0.5, 0.5, 0.5]], "relaxed_in": "r²SCAN", "starting_structure": "a measured one from the Crystallography Open Database"}, "notes_on_the_results": {"notes": ["Elastic constants in GPa (atoms relaxed under strains of about 2%): C₁₁ = 678, C₁₂ = 130, C₄₄ = 182.", "A polycrystal, by Hill's mean: bulk modulus 312 GPa, shear modulus 215 GPa, Young's modulus 524 GPa, Poisson's ratio 0.22."]}, "run_times": {"this_calculation": ["The learned potential PET-OMat, finite-difference Hessian to precondition DFT's relaxation, 2 runs (2 atoms): 1 s each on 4 vCPUs (AMD EPYC).", "VASP, r²SCAN relaxation in a fixed cell for the elastic constants, 2 runs (2 atoms, 26×26×26 k-mesh, 1 step): 2.4 to 2.8 min each on 16 vCPUs (Intel Xeon).", "Together these used 83 vCPU-minutes."]}}